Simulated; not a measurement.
{"formula": "AgCuPO4", "space_group": "P2_1/c", "property": "electronic permittivity and Born charges", "method": {"name": "HSE06 perturbation theory, with the ions held, on the structure from r²SCAN, in its magnetic order", "program": "dft", "known_error": "In our tests of HSE06 on 15 magnetic insulators, beside four in which it gave no value or didn't finish, the electronic permittivity was typically 6% from the measured one, and no crystal's mean error was much over 10%, except in two compounds of Eu, whose values were 20 and 51% too high."}, "notes": ["The indices and the reflectance, at normal incidence, hold well below the gap and above the vibrations, and the polarisability is by Clausius and Mossotti's relation. A single permittivity is a mean over directions, and the single index and the reflectance follow from the mean electronic permittivity. The principal indices are listed lowest first, and the birefringence is their spread.", "Tensors have x along a and y in the plane of a and b, and a Born tensor is that of the atom at its site's listed position, with a row for each direction of the field. An element's sites are numbered in the structure's order.", "The structure's stability wasn't tested in HSE06.", "The remaining notes are on the crystal's structure and ground state.", "r²SCAN binds monovalent Cu in oxides too weakly against divalent Cu and the metal, by about 0.1 eV for each Cu atom in our test against measurement. So it makes Cu₂O unstable against CuO and Cu, though the real one is stable.", "r²SCAN can choose the wrong magnetic order, or give one to a crystal that really has none."], "caution": "Some of these results are doubtful; see the notes after them.", "structure": {"cell": {"a": 7.865, "b": 5.594, "c": 7.535, "beta": 98.68}, "sites": [["Ag", "4e", 0.0688, 0.1195, 0.3071], ["Cu", "4e", 0.4076, 0.1203, 0.6384], ["P", "4e", 0.2754, 0.6172, 0.4912], ["O", "4e", 0.1053, 0.7473, 0.4892], ["O", "4e", 0.2723, 0.0143, 0.8123], ["O", "4e", 0.3109, 0.0592, 0.1519], ["O", "4e", 0.4274, 0.6965, 0.0192]], "relaxed_in": "r²SCAN", "starting_structure": "a measured one from the Crystallography Open Database"}, "values": {"electronic_permittivity": 3.51, "refractive_index": 1.87, "principal_refractive_indices": [1.812, 1.893, 1.912], "birefringence": 0.1, "reflectance_below_the_gap": 0.092, "electronic_polarisability_Å3_per_formula_unit": 8.9, "electronic_permittivity_tensor": [[3.47, 0, -0.15], [0, 3.65, 0], [-0.15, 0, 3.4]], "born_charges_e": [{"site": "Ag", "mean": 1.39, "tensor": [[1.51, -0.1, -0.15], [-0.02, 1.3, -0.09], [-0.25, -0.04, 1.36]]}, {"site": "Cu", "mean": 2.21, "tensor": [[2.01, -0.01, -0.42], [-0.01, 2.47, -0.07], [-0.29, -0.12, 2.14]]}, {"site": "P", "mean": 3.79, "tensor": [[3.61, 0.01, 0.18], [0.19, 4.04, -0.18], [0.28, 0.07, 3.71]]}, {"site": "O1", "mean": -1.81, "tensor": [[-2.2, 0.56, -0.05], [0.53, -1.7, 0.11], [0.06, 0.04, -1.54]]}, {"site": "O2", "mean": -1.85, "tensor": [[-1.46, -0.12, 0.41], [-0.08, -1.66, 0.69], [0.27, 0.72, -2.43]]}, {"site": "O3", "mean": -1.85, "tensor": [[-1.42, -0.17, -0.06], [-0.19, -2.23, -0.71], [-0.11, -0.6, -1.91]]}, {"site": "O4", "mean": -1.87, "tensor": [[-2.05, 0.7, 0.09], [0.77, -2.21, 0.21], [0.04, 0.23, -1.35]]}]}, "ground_state": {"method": "r²SCAN", "program": "dft", "energy_above_hull_meV_per_atom": 3, "magnetic_order": "antiferromagnetic"}, "notes_on_the_results": {"notes": ["Where the gap without exact exchange is narrow or closed, as it is here, HSE06's electronic permittivity can be far off.", "The remaining notes are on the crystal's structure and ground state.", "Without a U, the gap in r²SCAN of a compound with moments on an open d shell can be several times too narrow."]}, "run_times": {"this_property": ["HSE06 single point (28 atoms, 24 k-points, spin-polarised): 2.0 min on 16 vCPUs (AMD EPYC).", "HSE06 DFPT permittivity and Born charges with their ground state (28 atoms, 24 k-points, spin-polarised): 37 min on 32 vCPUs (AMD EPYC).", "Together these used 21 vCPU-hours."]}}